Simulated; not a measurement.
{"formula": "Ba2La2CoTe2O12", "space_group": "R-3", "property": "lattice thermal conductivity", "of": {"temperature_K": 300}, "method": {"name": "the phonons' Boltzmann equation with three-phonon, four-phonon and isotope scattering but none by spins, and wave-like tunnelling between branches, on forces from r²SCAN+U", "program": "The DFT code, phono3py 4.13 and FourPhonon 1.3, with our own scripts for the force constants", "known_error": "In our test of r²SCAN near 300 K on 44 crystals that are bonded in three dimensions, it lay typically 13% above single crystals' measured values and 50% above polycrystals', and one in ten was off by a factor of 2. None of those was a metal or a magnet, or held hydrogen."}, "notes": ["The crystal is taken as perfectly ordered, and any mixing of its elements on one kind of site, as in a solid solution, would usually lower the conductivity, and greatly if their masses differ widely.", "The conductivity is a mean over directions, for the perfect lattice as it is at 0 K, whether or not that survives to this temperature.", "The force constants were fitted to the forces in 38 randomly displaced supercells, with Born charges found by perturbation theory with PBEsol+U, on the crystal as relaxed in that, with a U of 3.32 eV on Co.", "The strongest bonds set the cubic forces' share, which says little of a loosely held atom.", "The carriers' medians are weighted by the heat that each mode carries, and that of the free path needn't be the product of the other two. These medians follow whichever modes still carry the heat, so more scattering can raise them.", "Branches are counted from the lowest at each wavevector.", "The phonons' mesh has 441 wavevectors, and a listed mode's share of the heat is that of all its equivalent wavevectors together. The modes nearest Γ also stand for the longer waves that the mesh misses, so their shares, and those of the lowest frequencies, depend on the mesh.", "Tunnelling between branches is in the conductivity, and is left out of the shares of the heat and of the medians.", "The grains' walls are taken to scatter every phonon. The values by axis within one grain have the bulk crystal's tunnelling.", "An element's sites are numbered in the order in which the structure lists them.", "The heat capacity and the diffusivity too are the vibrations' alone.", "Wavevectors q are in the reciprocal axes of the conventional cell.", "The values leave out spin–orbit coupling.", "The remaining notes are on the crystal's structure and ground state.", "In our tests on oxides, the gap in r²SCAN with a U missed measured ones by 0.5 eV on average, and was about as often too wide as too narrow.", "r²SCAN+U can choose the wrong magnetic order, or give one to a crystal that really has none."], "structure": {"cell": {"a": 5.721, "c": 27.725}, "sites": [["Ba", "6c", 0, 0, 0.1367], ["La", "6c", 0, 0, 0.2894], ["Co", "3a", 0, 0, 0], ["Te", "6c", 0, 0, 0.4147], ["O", "18f", -0.0042, 0.4576, 0.8846], ["O", "18f", 0.0289, 0.5768, 0.2958]], "relaxed_in": "r²SCAN+U (U = 2.3 eV on Co)", "starting_structure": "a calculated one from the Open Quantum Materials Database"}, "values": {"conductivity_W_per_m_K": 2.5, "conductivity_by_axis_W_per_m_K": {"a": 2.6, "b": 2.6, "c": 2.2}, "isotopically_pure_conductivity_W_per_m_K": 2.5, "conductivity_in_100_nm_grains_W_per_m_K": 1.9, "conductivity_by_axis_within_one_100_nm_grain_W_per_m_K": {"a": 2.0, "b": 2.0, "c": 1.6}, "frequency_below_which_heat_is_carried_in_100_nm_grains_cm-1": {"50%": 55, "90%": 180}, "percent_of_heat_by_the_lowest_three_branches_in_100_nm_grains": 67, "lattice_thermal_diffusivity_mm2_per_s": 1.0, "isochoric_heat_capacity_MJ_per_m3_K": 2.39, "heat_carriers": {"median_free_path_nm": 31, "median_speed_km_per_s": 2.6, "median_lifetime_ps": 9.7, "percent_of_heat_capacity_that_carries_half_the_heat": 0.52}, "frequency_below_which_heat_is_carried_cm-1": {"50%": 51, "90%": 146}, "percent_of_heat_by_frequency_cm-1": {"0 to 25": 7, "25 to 50": 32, "50 to 75": 39, "75 to 100": 8, "100 to 125": 2, "125 to 150": 1, "150 to 175": 2, "175 to 200": 1, "200 to 225": 1, "225 to 250": 1, "over 250": 5}, "percent_of_heat_by_branch": {"1": 21, "2": 28, "3": 27, "4": 5, "5": 3, "6": 2, "7 to 57": 14}, "modes_that_carry_the_most_heat": [{"branch": 3, "at": "q = (1/7, 0, 0)", "equivalent_wavevectors": 6, "frequency_cm-1": 51, "speed_km_per_s": 4.7, "lifetime_ps": 13, "percent_of_heat": 6.3}, {"branch": 2, "at": "q = (1/7, 0, 0)", "equivalent_wavevectors": 6, "frequency_cm-1": 27, "speed_km_per_s": 2.8, "lifetime_ps": 29, "percent_of_heat": 5.0}, {"branch": 3, "at": "q = (1/7, 0, 1/3)", "equivalent_wavevectors": 6, "frequency_cm-1": 56, "speed_km_per_s": 4.8, "lifetime_ps": 11, "percent_of_heat": 4.8}, {"branch": 2, "at": "q = (0, 1/7, 1/3)", "equivalent_wavevectors": 6, "frequency_cm-1": 31, "speed_km_per_s": 3.0, "lifetime_ps": 24, "percent_of_heat": 3.9}, {"branch": 3, "at": "q = (0, 0, 1/3)", "equivalent_wavevectors": 2, "frequency_cm-1": 19, "speed_km_per_s": 4.7, "lifetime_ps": 72, "percent_of_heat": 3.8}, {"branch": 3, "at": "q = (0, 1/7, 1/3)", "equivalent_wavevectors": 6, "frequency_cm-1": 51, "speed_km_per_s": 4.3, "lifetime_ps": 9.9, "percent_of_heat": 3.4}, {"branch": 1, "at": "q = (1/7, 0, 1/3)", "equivalent_wavevectors": 6, "frequency_cm-1": 27, "speed_km_per_s": 2.5, "lifetime_ps": 22, "percent_of_heat": 2.6}, {"branch": 1, "at": "q = (0, 1/7, 1/3)", "equivalent_wavevectors": 6, "frequency_cm-1": 31, "speed_km_per_s": 2.8, "lifetime_ps": 16, "percent_of_heat": 2.5}], "heat_capacity_weighted_anharmonic_linewidth_percent_of_frequency": 2.7, "cubic_forces_at_classical_thermal_displacements_percent_of_harmonic": 15, "four_phonon_percent_of_heat_carrying_phonons_scattering": 10, "tunnelling_percent_of_conductivity": 12}, "ground_state": {"method": "r²SCAN+U", "program": "dft", "energy_above_hull_meV_per_atom": 0, "magnetic_order": "antiferromagnetic"}, "notes_on_the_results": {"notes": ["The forces are those of the antiferromagnetic state that was calculated, at 0 K. Its spins or orbitals then have less symmetry than the crystal, so the fit averages the force constants over their domains, and misses the harmonic forces by 0.6%. Heat that the spins carry is left out, and so is their scattering of phonons. That scattering would lower the lattice's part, above all where the spins are disordered. In our test at 300 K, MnF₂, MnO and MnTe, and NiO and Fe₂O₃ with a U, came out at 0.7 to 1.4 times their measured conductivities, but Cr₂O₃ at 3.4 times.", "The conductivity would be 11% higher without four-phonon scattering, and unchanged in the relaxation-time approximation.", "Our own correction for the longest sound waves, which phono3py's mesh samples poorly, gives 12% of the conductivity.", "Tunnelling isn't calculated again for the mean values without four-phonon scattering, with one isotope of each element and in grains, but is held at 0.30 W/(m K).", "By the fitted force constants, the lowest optical mode at Γ is 87 cm⁻¹, moving the atoms mostly perpendicular to c, with 39% of its kinetic energy on La, 25% on Te, 19% on Ba and 17% on O (11% on O2); and the lowest mode of the waves that double the cell, at q = (0, 0, 3/2), is 43 cm⁻¹, moving the atoms mostly perpendicular to c, with 40% of its kinetic energy on La, 25% on Te and 21% on O (14% on O2).", "A separate calculation of its harmonic spectrum, by frozen waves, found no imaginary mode at its own wavevectors."]}, "run_times": {"this_property": ["Drawing of randomly displaced supercells: 5 s on 4 vCPUs (AMD EPYC).", "r²SCAN+U single point, 42 runs (spin-polarised): from 55 s (114 atoms, 2 k-points) to 5.2 min (190 atoms, 4 k-points) on 16 vCPUs, summing to 1.9 h.", "PBEsol+U single point, 3 runs (38 atoms, spin-polarised): from 13 s (16 k-points) to 41 s (84 k-points) on 16 vCPUs (AMD EPYC), summing to 69 s.", "PBEsol+U search for the lowest filling of the orbitals (38 atoms, 6 k-points, spin-polarised, light settings): 2.6 min on 4 vCPUs (Intel Xeon).", "PBEsol+U relaxation (38 atoms, 16 k-points, spin-polarised, 7 steps): 33 s on 16 vCPUs (AMD EPYC).", "PBEsol+U single point with band energies, 2 runs (38 atoms, 84 k-points, spin-polarised): 59 s (bands at 36 k-points) and 84 s (bands at 107 k-points) on 16 vCPUs (AMD EPYC).", "PBEsol+U DFPT permittivity and Born charges with their ground state (38 atoms, 36 k-points, 96-point k-mesh for the field's response in a reduced basis, spin-polarised): 12 min on 32 vCPUs (AMD EPYC).", "phono3py and FourPhonon, phonon Boltzmann transport with three-phonon scattering and randomly sampled four-phonon processes, after a fit of force constants to given forces (19 atoms, 441 three-phonon q-points): 6.8 min on 16 vCPUs (AMD EPYC).", "Together these used 40 vCPU-hours."]}}